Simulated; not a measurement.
{"formula": "Mn(PO4)F", "space_group": "P2_1/c", "property": "effective masses", "method": {"name": "r²SCAN+U without spin–orbit coupling or phonons, as the bare bands' conductivity masses, averaged over each edge's carriers at 300 K", "program": "The DFT code and BoltzTraP2 26.3.1"}, "notes": ["A carrier's mass is the harmonic mean over directions.", "The distance to the next band is the least at one k-point, among the states within 0.1 eV of the edge.", "A density-of-states mass is that of one band with both spins which would hold as many carriers.", "The moments are held in their order, which a real crystal may have lost at 300 K. Another order, even of nearly the same energy, can halve or double a heavy mass.", "These masses can depend strongly on the U, and with the same U two codes differed by a quarter in one of our tests. Real carriers in such a crystal may hop as small polarons, which are left out.", "The remaining notes are on the crystal's structure and ground state.", "In our tests on oxides, the gap in r²SCAN with a U missed measured ones by 0.5 eV on average, and was about as often too wide as too narrow.", "r²SCAN+U can choose the wrong magnetic order, or give one to a crystal that really has none."], "caution": "Some of these results are doubtful; see the notes after them.", "structure": {"cell": {"a": 12.415, "b": 4.828, "c": 12.282, "beta": 119.23}, "sites": [["Mn", "4e", 0.0687, 0.2424, 0.1898], ["Mn", "4e", 0.4346, 0.7213, 0.1219], ["P", "4e", 0.1581, 0.7427, 0.0885], ["P", "4e", 0.3432, 0.2155, 0.9311], ["O", "4e", 0.0814, 0.6676, 0.4525], ["O", "4e", 0.1313, 0.5887, 0.6787], ["O", "4e", 0.1319, 0.0652, 0.6028], ["O", "4e", 0.2057, 0.3151, 0.342], ["O", "4e", 0.2937, 0.6992, 0.6317], ["O", "4e", 0.387, 0.5833, 0.478], ["O", "4e", 0.3629, 0.1026, 0.5419], ["O", "4e", 0.4104, 0.1627, 0.3656], ["F", "4e", -0.0067, 0.5589, 0.2127], ["F", "4e", 0.5065, 0.0393, 0.2208]], "relaxed_in": "r²SCAN+U (U = 1.7 eV on Mn)", "starting_structure": "a calculated one from the Materials Project"}, "values": {"electron_mass_mₑ": 3.2, "electron_masses_by_direction_mₑ": {"along b": 1.4, "at 6° from the normal to the ab plane": 6.6, "at 6° from a": 17}, "electron_density_of_states_mass_mₑ": 2.3, "effective_density_of_conduction_states_at_300_K_per_cm3": 8.8e+19, "conduction_bottom_at": "Γ", "distance_to_the_next_conduction_band_of_its_spin_eV": 0.0, "distance_to_the_conduction_bottom_of_the_other_spin_eV": 1.47, "hole_mass_mₑ": 8.7, "hole_masses_by_direction_mₑ": {"at 13° from a": 5.8, "along b": 8.2, "at 13° from the normal to the ab plane": 18}, "hole_density_of_states_mass_mₑ": 7.6, "effective_density_of_valence_states_at_300_K_per_cm3": 5.2e+20, "valence_top_at": "Γ", "distance_to_the_next_valence_band_of_its_spin_eV": 0.0, "distance_to_the_valence_top_of_the_other_spin_eV": 0.09}, "ground_state": {"method": "r²SCAN+U", "program": "dft", "energy_above_hull_meV_per_atom": 31, "magnetic_order": "ferromagnetic"}, "notes_on_the_results": {"notes": ["The gap of these bands, 1.24 eV, is well under HSE06's, 2.38, but HSE06 can overstate the gaps of such compounds, so either may be the nearer."], "on_the_method": {"known_error": "We have no test on magnets or on bands as narrow as its electrons' and holes', whose masses depend strongly on the functional and the U, and whose real carriers often hop as small polarons."}}, "run_times": {"this_property": ["r²SCAN+U single point with band energies, 11 runs (56 atoms, 72 k-points, spin-polarised): from 24 s (bands at 1 k-point) to 11 min (bands at 160 k-points) on 16 vCPUs, summing to 39 min.", "BoltzTraP2, band interpolation and Boltzmann transport (56 atoms, 25 bands, 466 irreducible k-points): 15 s on 4 vCPUs (Intel Xeon).", "Together these used 11 vCPU-hours."]}}